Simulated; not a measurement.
{"formula": "Sr2PdO3", "space_group": "Immm", "property": "surface energy and band edges", "of": {"face": "(1 1 0)", "terminations": ["O, with Sr2PdO2 at 1.32 Å beneath it as cut", "Sr2PdO2, with O at 1.32 Å beneath it as cut"]}, "method": {"name": "r²SCAN on a slab, with HSE06 for the band edges that are marked so", "program": "dft", "known_error": "In our tests on ten faces, ionisation energies were on average 0.4 eV off in HSE06 and 0.8 in r²SCAN, and up to 1.1 and 1.7 too low (MgO), and seven faces' affinities 0.3 and 0.4 eV off on average, and up to 0.9 and 1.2; the surface energy is untested."}, "notes": ["The band edges given are the crystal's own.", "The surface stress is rough: in our test on one face of a metal, it went from 0.8 to 1.9 N/m with the mesh and the thickness.", "The cut breaks 17.6 Sr–O (2.58 to 2.67 Å) and 2.9 Pd–O (2.00 Å) bonds per nm², for the two new faces together.", "The slab's two sides differ, so its energy and stress are their means, and any pair of numbers is in the order of the terminations.", "The slab is bare and stoichiometric. A learned potential (PET-OMat) chose its cut and starting positions, from which r²SCAN relaxed it, with its middle held. A reconstruction may have been missed."], "caution": "Some of these results are doubtful; see the notes after them.", "structure": {"cell": {"a": 3.533, "b": 4, "c": 12.797}, "sites": [["Sr", "4i", 0, 0, 0.353], ["Pd", "2a", 0, 0, 0], ["O", "2d", 0.5, 0, 0.5], ["O", "4i", 0, 0, 0.1602]], "relaxed_in": "r²SCAN", "starting_structure": "a measured one from the Crystallography Open Database", "slab": {"atoms": 42, "thickness_A": 18.5, "surface_cell": {"a": 5.34, "b": 6.93, "gamma": 112.6}}}, "values": {"mean_surface_energy_J_per_m2": 1.11, "ionisation_energy_eV": [5.05, 3.33], "electron_affinity_eV": [4.48, 2.75], "ionisation_energy_hse06_eV": [6.11, 3.76], "electron_affinity_hse06_eV": [4.08, 1.72], "work_function_eV": [4.93, 3.21], "mean_tensile_surface_stress_averaged_over_directions_N_per_m": 0.7, "outer_atoms_move_out_from_slab_middle_A": [{"O": -0.28}, {"Sr": -0.09, "O": -0.07, "Pd": -0.01}]}, "ground_state": {"method": "r²SCAN", "program": "dft", "energy_above_hull_meV_per_atom": 0, "magnetic_order": "none"}, "notes_on_the_results": {"notes": ["The slab has no gap, because its faces have states of their own or charge passes between them. Moments or a larger reconstruction could open a gap and lower the energy.", "HSE06 was run on a mesh that is coarse for a slab with no gap, so its band edges are less sure.", "HSE06 changes the step in potential across the face by 0.5 eV, far more than usual, so its band edges are less sure.", "Another cut of this face gives 1.08 J/m².", "The remaining notes are on the crystal's structure and ground state.", "In our tests on compounds of Rh, Ir, Pd, Pt or Au with oxygen or a halogen, so narrow a gap in r²SCAN was typically 45 to 65% narrower than HSE06's, which may itself be too wide."]}, "run_times": {"this_property": ["The learned potential PET-OMat, first guess at the structure, which DFT may not use (6 atoms): 9 s on 4 vCPUs (AMD EPYC).", "The learned potential PET-OMat, screening and relaxations of candidate slabs, 3 runs (at most 128 atoms): from 33 s (1 face) to 2.1 min (12 faces) on 16 vCPUs, summing to 3.5 min.", "r²SCAN relaxation in a fixed cell (12 atoms, 42 k-points, cell with vacuum, 5 steps): 20 s on 4 vCPUs (AMD EPYC).", "r²SCAN relaxation in a fixed cell, 9 runs (cell with vacuum): from 11 s (18 atoms, 42 k-points, 4 steps) to 2.6 min (84 atoms, 24 k-points, 6 steps) on 16 vCPUs (AMD EPYC), summing to 10 min.", "r²SCAN single point, 8 runs: from 9 s (12 atoms, 20 k-points, cell with vacuum) to 38 s (30 atoms, 16 k-points, cell with vacuum) on 4 vCPUs (AMD EPYC), summing to 2.6 min.", "r²SCAN single point, 11 runs: from 16 s (6 atoms, 3,025 k-points) to 3.2 min (84 atoms, 48 k-points, cell with vacuum) on 16 vCPUs (AMD EPYC), summing to 14 min.", "r²SCAN single point with band energies, 3 runs (cell with vacuum): from 15 s (18 atoms, 56 k-points, bands at 44 k-points) to 4.2 min (84 atoms, 48 k-points, bands at 17 k-points) on 16 vCPUs (AMD EPYC), summing to 5.4 min.", "r²SCAN single point with band energies (6 atoms, 243 k-points, bands at 1 k-point): 7 s on 4 vCPUs (AMD EPYC).", "HSE06 single point with band energies (6 atoms, 243 k-points, bands at 3 k-points): 16 s on 16 vCPUs (AMD EPYC).", "HSE06 single point, 4 runs (cell with vacuum): from 32 s (12 atoms, 20 k-points) to 3.3 h (60 atoms, 6 k-points) on 16 vCPUs (AMD EPYC), summing to 3.9 h.", "Together these used 71 vCPU-hours.", "These runs were for 4 cuts of its faces together."]}}